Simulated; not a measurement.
{"material": "amorphous Hf₃₃La₂₆Al₂₄Y₁₇ oxide", "nominal_atomic_percent": {"Al": 9.01, "Hf": 12.38, "La": 9.76, "O": 62.48, "Y": 6.38}, "how_its_cells_were_made": "The learned potential PET-MAD-S 1.6 cooled 6 melts of about 100 atoms (starting temperature 4200 to 4500 K) at 91 to 99 K/ps, with its pressure corrected to DFT's, to 45% of their starting temperature, and then to 300 K in a few ps. VASP, in r²SCAN+rVV10 without spin, then relaxed each glass's atoms and volume at 0 K. Springs kept the hot anions from pairing. So fast a quench leaves more disorder than a real glass has, and the composition may really crystallise or unmix.", "cell": "Number 2 of 6. One cell's values scatter about the glass's.", "atoms_in_the_cell": {"Al": 9, "Hf": 13, "La": 9, "O": 62, "Y": 6}, "structure": {"method": "A learned potential's quench, last relaxed in r²SCAN+rVV10 by our DFT code.", "cubic_cell_side_angstrom": 10.966, "positions_angstrom": {"Al": [[8.32, 7.65, 0.61], [6.66, 3.53, 6.46], [0.76, 7.52, 3.55], [3.03, 5.57, 1.35], [10.36, 5.94, 1.74], [7.9, 1.49, 10.66], [10.23, 9.2, 2.07], [0.75, 4.17, 4.34], [8.62, 4.34, 0.72]], "Hf": [[4.09, 4.7, 4.43], [4.19, 1.04, 10.61], [10.05, 1.79, 2.29], [2.5, 1.97, 2.45], [8.38, 8.35, 5.41], [3.42, 8.05, 4.36], [3.31, 6.86, 9.62], [0.75, 0.24, 10.69], [6.52, 0.93, 8.15], [5.29, 6.41, 7.15], [7.85, 0.6, 5.18], [8.43, 6.64, 7.95], [3.47, 9.43, 1.44]], "La": [[5.7, 4.2, 9.96], [8.56, 5.05, 4.6], [9.81, 3.23, 7.96], [3.22, 3.14, 7.43], [1.34, 3.69, 10.47], [2.8, 10.0, 7.84], [6.07, 6.49, 2.28], [6.27, 2.68, 2.56], [6.37, 8.9, 9.49]], "O": [[8.19, 1.14, 1.39], [10.57, 1.31, 9.46], [4.4, 5.9, 0.27], [9.08, 3.59, 2.33], [7.96, 4.6, 7.01], [6.98, 7.08, 6.33], [0.14, 9.5, 9.8], [0.74, 10.61, 6.93], [6.6, 8.0, 0.6], [9.6, 1.02, 4.03], [3.48, 1.07, 6.78], [4.0, 5.35, 8.44], [7.32, 2.72, 5.06], [4.34, 6.64, 5.37], [10.53, 8.82, 3.78], [4.8, 8.79, 2.92], [9.32, 10.19, 5.9], [6.83, 4.45, 0.96], [3.59, 9.51, 5.6], [5.95, 2.78, 7.87], [8.6, 6.14, 1.5], [10.2, 5.77, 8.47], [10.85, 7.62, 1.43], [3.63, 2.91, 9.82], [6.61, 6.24, 8.81], [7.9, 7.08, 3.86], [2.39, 0.59, 9.59], [6.22, 0.15, 6.36], [4.29, 2.05, 1.42], [7.54, 9.72, 4.23], [3.28, 8.6, 10.66], [8.64, 9.13, 1.46], [6.21, 0.7, 3.65], [10.82, 10.77, 1.66], [8.54, 3.15, 10.28], [8.43, 1.35, 7.22], [2.43, 3.99, 1.7], [3.63, 6.1, 2.94], [8.28, 8.68, 7.73], [2.2, 4.6, 5.28], [10.39, 4.92, 0.34], [3.92, 2.73, 3.97], [6.17, 1.81, 10.35], [1.13, 3.89, 8.1], [9.68, 6.88, 6.11], [8.83, 7.47, 9.95], [5.0, 10.81, 8.96], [1.58, 7.41, 5.09], [7.88, 0.07, 9.53], [0.73, 2.03, 0.99], [1.69, 7.22, 8.46], [2.36, 0.43, 3.78], [5.14, 4.43, 6.19], [0.72, 2.68, 3.47], [0.2, 5.73, 3.32], [6.0, 4.71, 3.68], [2.12, 8.38, 2.71], [1.88, 6.09, 0.03], [5.13, 10.41, 0.74], [4.51, 7.95, 8.23], [2.57, 0.2, 1.08], [10.54, 4.23, 5.64]], "Y": [[0.36, 10.72, 4.85], [0.74, 5.98, 6.77], [9.76, 10.47, 8.08], [6.77, 10.05, 2.22], [4.33, 0.5, 4.93], [0.1, 7.26, 10.02]]}}, "density": {"method": "The volume that VASP's r²SCAN+rVV10 gave after the learned potential's quench.", "known_error": "It was 4% from the measured density (root mean square) in 45 oxide glasses and dense films.", "g_per_cm3": 6.72}, "thermal_conductivity": {"method": "Calculated by the harmonic theory of Allen and Feldman, in r²SCAN+rVV10 without spin, by our plane-wave PAW DFT code. That relaxed the cell's atoms again at its volume, to 0.003 eV/Å, and found its force constants by perturbation theory, at 500 eV and Γ. They were interpolated to 4×4×4 wavevectors, with the long-ranged forces of the Born charges. A mode's diffusivity sums its couplings to the others by the heat flux, and we gave that sum's delta function a Gaussian's standard deviation of 1.1 meV, which is four spacings of the lower half of the modes. The modes have Bose–Einstein statistics, and the structure is frozen at every temperature. Anharmonicity, the long free paths of sound waves, any electrons' heat and a film's interfaces are left out.", "known_error": "It usually reads low, and it failed its check on films. For about 55 bulk oxide glasses at room temperature, it gave a median 0.8 of the measured value, and 0.65 to 1.1 for eight in ten. About a quarter of those were measured as diffusivities, which we multiplied by our own heat capacities. For 19 oxide and nitride films the median was 0.8 too, but that range was 0.5 to 1.6, and it predicted the changes between one laboratory's films no better than assuming none. In–Zn and In–Ga–Zn oxides read 0.45 to 0.75, and no oxide of Hf or Zr could be checked. Other temperatures are nearly unchecked, and the cold values can be much lower still, as Si₃N₄'s was at 100 K.", "at_300_k_w_per_m_k": 0.82, "along_x_y_and_z_at_300_k_w_per_m_k": [0.787, 0.835, 0.838], "by_temperature_w_per_m_k": {"100 K": 0.408, "150 K": 0.565, "200 K": 0.68, "250 K": 0.762, "300 K": 0.82, "400 K": 0.892, "500 K": 0.932, "600 K": 0.956}}, "dielectric_response": {"method": "Perturbation theory in r²SCAN+rVV10 by our DFT code, on a shifted 2×2×2 mesh, with the ions' part from the harmonic modes at Γ. One soft mode can dominate that part in a cell.", "known_error": "These weren't themselves checked against measurements. In 356 oxide cells both constants were a median 2% above those of a method in VASP, whose static constant erred by about 25% against measured oxides. That one was 1.6 to 1.8 times too high for five of nine films with much La or Zr, and only 0.4 to 0.6 of the four highest measured constants, those of Nb₂O₅, SrTa₂O₆, LaLuO₃ and a bismuth borate.", "electronic_dielectric_constant": 3.94, "static_dielectric_constant": 18.8, "mean_born_charges_e": {"Al": 2.8, "Hf": 4.75, "La": 4.15, "O": -2.37, "Y": 3.83}}, "run_times": ["r²SCAN+rVV10 relaxation, perturbation theory with a field and Allen–Feldman sums in our DFT code (99 atoms): 760 s on 16 vCPUs (AMD EPYC)."]}